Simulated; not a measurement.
{"film": "amorphous InGaZnO₄", "defect": "one H in an oxygen vacancy", "method": "Plane-wave PAW DFT in VASP 6.6.1, with the potentials In_d, Ga_d_GW, Zn, O and H, at 450 eV, in a periodic amorphous cell of about 72 metal atoms, made self-consistent at the one k-point (¼, ¼, ¼). Each run begins with a rough one in PBEsol, which in a charged cell gives a BRMIX warning, as it starts from neutral atoms. Every run is a single point at a structure that r²SCAN relaxed in our DFT code, in a cell that a learned potential had quenched. A defect's structure is a minimum from a search about one site. It needn't be the lowest there, nor its charge the stable one. The cell has one defect for about 100 O, and a uniform background cancels any charge. Its O are matched to the perfect film's by the least movement, which also names any vacant site, and a distance from the defect is from the nearest of that site and its H. r²SCAN and LAK are meta-GGAs, and HSE06 is a screened hybrid. A shift is a core electron's binding energy, as XPS sees it, less its element's mean in the perfect cell. An initial-state shift has no hole, and is that of the depth of r²SCAN's 1s level, for the metals too. A shift with the hole comes from the cost in total energy of taking an electron from one atom's O 1s, In 3d, Ga 2p or Zn 2p shell and out of the cell, while the valence electrons relax, without spin, and the atoms and the other core electrons are held. That cost less the 1s level's depth is set against its mean over eight O, or two atoms of that metal, drawn at random from the perfect cell, and the difference is added to the initial-state shift. A defect's cell is aligned with the perfect one on the levels of the half of the atoms that lie furthest from the defect. The atoms described are any hydroxyl's O, the nearest metal to any H on metal and, where electrons are trapped, the nearby metal or pair of metals whose spheres gain most s electrons in r²SCAN. Beside an H, those must also match the metals that hold the electrons in our DFT code. If that leaves no O or no metal, the most changed one is added, which is that within 4 Å whose 1s level the defect moves most, up or down. In, Ga and Zn count as bonded to O within 2.65, 2.35 and 2.5 Å, and to H within 2.45, 2.2 and 2.25, and H to O within 1.3.", "film's_making": "The film is modelled by 8 cubic, periodic and stoichiometric cells of 168 atoms, with no surface and no hydrogen of their own. A learned potential cooled each from a melt, at 10 K/ps from 1,900 to 700 K, at no pressure. r²SCAN relaxed the cells to zero pressure, though a cube keeps a shear stress of about 1 GPa, and aged them: it put a vacancy (neutral, and +2) or a proton at each O, or a hydride beside each metal atom, relaxed, undid that and relaxed again, and kept any form that was over 0.04 eV lower with no O–O or metal–metal bond. A wider search can still find lower ones. A sputtered or ALD film isn't made so, and its structure may differ.", "known_errors": "An initial-state shift can have the wrong sign beside a defect: in our first 450 or so defects, r²SCAN's hole added 0.4 to 1.0 eV at a hydroxyl, and took 0.3 to 1.0 eV from a metal with trapped electrons, 0.2 ± 0.1 from a hydride's metal and 0.1 ± 0.2 from an O beside a vacancy. Beside a charged defect that was alone, with no free carriers, the shifts would be roughly 0.2 eV higher for each positive charge and lower for each negative one, which can be 100% of them, and that isn't added. The few drawn atoms leave the zero of the shifts with a hole unsure by about 0.04 eV, or 8% of a shift of 0.5 eV. In five defects' cells, a cutoff of 600 eV or four k-points moved r²SCAN's shifts by at most 0.01 eV, or 2% of their mean size. Between gases, such shifts were within about 5% of those of PySCF with all electrons, though each metal had only two or three gases. No larger cell was tried, and no second code has repeated a film.", "lab_check": "Against hydroxyls' measured O 1s shifts in eight crystalline hydroxides and oxyhydroxides, r²SCAN's were 14% (0.16 eV) off on average, mostly too small, which passes our bar of 25%. LAK's and HSE06's were 12% off. In amorphous InGaZnO₄, ZnGa₂O₄ and ZnAl₂O₄, seven separations of O 1s from a metal's line, less the same in that metal's own oxide, were 92% (0.23 eV) off in r²SCAN, which misses that bar, though the sources themselves scatter by 0.1 to 0.3 eV. The shifts of metal–metal bonds in GaSe and InSe had the right sign and were 33% too small, but are too few for a test. No shift at a vacancy or a hydride was checked.", "series": "XPS shifts: single H atoms in oxygen vacancies in amorphous InGaZnO₄", "cell": {"name": "cell 5, site 152", "atoms_with_no_defect": "In24 Ga24 Zn24 O96", "side_Å": 12.84, "film's_density_g/cm³": 5.84}, "charge": "+1", "hydrogen_is": "H on metal", "metals_about_the_vacant_site_in_the_perfect_film": "InGaZn", "atoms_within_4_Å_of_the_defect_or_described_below,_by_their_numbers_in_this_cell,_xyz_in_Å": "the vacant site: 0.17 0.37 0.07; H 167: 0.00 0.00 0.00; Ga 24: -1.45 -0.63 0.53; In 6: 1.30 -0.38 -1.77; Zn 63: 1.51 1.12 2.08; O 124: -2.39 0.31 -0.90; O 146: -0.22 -2.16 1.46; O 86: 1.85 -1.93 -0.52; O 150: -0.25 0.71 -2.64; Ga 41: -1.39 1.85 -1.70; O 110: -1.92 0.50 1.99; O 166: 0.12 2.61 2.07; Ga 39: 0.41 -3.02 -0.13; O 122: 2.19 1.76 -1.73; O 154: -1.21 -2.67 -1.04; Ga 33: -1.68 2.34 1.78; O 155: -2.05 2.76 -0.06; O 149: 2.78 -0.48 1.83; O 139: 0.58 -0.06 3.36; O 135: -2.91 -1.78 1.07; In 11: 1.51 -1.96 2.67; O 125: -0.42 3.44 -1.99; O 114: 0.57 -1.95 -3.18; O 115: 2.88 2.50 1.62", "atoms": [{"line": "O 1s of atom 150", "is": "the most changed O within 4 Å", "neighbours_(and_how_many_O_each_metal_has)": "Ga at 1.84 Å (4 O), Ga at 1.87 Å (5 O), In at 2.09 Å (5 O)", "from_the_defect_Å": 2.75, "in_the_perfect_film": "Ga at 1.81 Å (4 O), Ga at 1.86 Å (5 O), In at 2.09 Å (6 O)", "moved_from_there_Å": 0.05, "initial-state_shift_in_r²SCAN_eV": 0.23, "of_which_the_change_from_the_perfect_film_eV": 0.37, "shift_with_the_hole_eV": {"r²SCAN": 0.35, "LAK": 0.35, "HSE06": 0.37}}, {"line": "Ga 2p of atom 24", "is": "the nearest metal to an H on metal", "neighbours": "O at 1.91, 1.93, 1.96 and 2.17 Å; H at 1.67 Å; nearest metal Ga at 3.10 Å", "from_the_defect_Å": 1.67, "in_the_perfect_film": "O at 1.89, 1.91, 1.96, 1.98 and 2.13 Å; nearest metal Ga at 3.14 Å", "moved_from_there_Å": 0.09, "initial-state_shift_in_r²SCAN_eV": 0.71, "of_which_the_change_from_the_perfect_film_eV": 0.28, "shift_with_the_hole_eV": {"r²SCAN": 0.52, "LAK": 0.56, "HSE06": 0.53}}], "other_atoms_within_4_Å": {"columns": "the atom (and its neighbours), its distance from the defect in Å, its initial-state shift in r²SCAN, and the change in that from the perfect film, in eV", "rows": ["In 6 (5 O and 1 H, was 6 O) 2.23 0.24 0.46", "Zn 63 (4 O, was 5 O) 2.53 0.76 0.73", "O 124 (In2Ga2) 2.58 0.60 0.10", "O 146 (In2Ga2) 2.61 0.65 0.02", "O 86 (InGaZn) 2.72 -0.02 0.33", "Ga 41 (5 O) 2.79 0.25 0.14", "O 110 (InGa3) 2.81 0.27 0.08", "O 166 (InGaZn2) 3.00 0.42 0.29", "Ga 39 (4 O) 3.05 0.17 0.13", "O 122 (In3Ga) 3.05 0.17 0.18", "O 154 (InGa2) 3.11 0.34 0.10", "Ga 33 (4 O) 3.19 0.08 0.14", "O 155 (InGa2Zn) 3.26 0.57 0.10", "O 149 (InGaZn2) 3.26 0.10 0.15", "O 139 (In2GaZn) 3.34 0.07 0.17", "O 135 (In3Ga) 3.57 0.38 0.13", "In 11 (5 O) 3.64 0.17 0.06", "O 125 (Ga2Zn2) 3.74 -0.08 0.07", "O 114 (In2Ga) 3.77 -0.39 0.19", "O 115 (In2Zn2) 3.78 0.33 0.19"]}, "initial-state_shifts_in_r²SCAN_of_the_cell's_95_O": {"mean_change_from_the_perfect_film_of_the_15_within_4_Å_eV": 0.17, "greatest_eV": {"here": 0.72, "at_the_same_sites_in_the_perfect_film": 0.68}, "number_over_+0.8_eV": {"here": 0, "at_the_same_sites_in_the_perfect_film": 0}}, "rough_addition_to_the_shifts_beside_the_defect_if_it_were_alone,_with_no_background_or_free_carriers,_as_a_point_charge_in_the_film's_calculated_static_permittivity_eV": 0.2, "mean_seconds_for_one_hole_on_16_vCPUs,_with_the_last_two_starting_from_r²SCAN's_orbitals": {"the start in PBEsol": 333, "r²SCAN": 424, "LAK": 502, "HSE06": 2649}, "run_times": ["r²SCAN ground state, with core levels and field gradients, in VASP, 2 runs (168 atoms): 502 to 1,116 s each on 16 vCPUs (AMD EPYC).", "single points with a core hole in r²SCAN, then LAK, then HSE06, in VASP, 2 runs (168 atoms): 3,816 to 4,001 s each on 16 vCPUs (AMD EPYC).", "LAK ground state, with core levels and field gradients, in VASP (168 atoms): 621 s on 16 vCPUs (Intel Xeon).", "HSE06 ground state, with core levels and field gradients, in VASP (168 atoms): 2,829 s on 16 vCPUs (Intel Xeon)."]}